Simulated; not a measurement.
{"formula": "Na2CN2", "space_group": "C2/m", "property": "lattice thermal conductivity", "of": {"temperature_K": 600}, "method": {"name": "the phonons' Boltzmann equation with three-phonon, four-phonon and isotope scattering, and wave-like tunnelling between branches, on forces from r²SCAN", "program": "Our DFT code, phono3py 4.13 and FourPhonon 1.3, with our own scripts for the force constants", "known_error": "In our tests near 300 K, some in PBEsol, crystals that were too anharmonic for this method or had imaginary modes came out at 0.3 to 4 times the measured value."}, "notes": ["The crystal is taken as perfectly ordered, and any mixing of its elements on one kind of site, as in a solid solution, would usually lower the conductivity, and greatly if their masses differ widely.", "Wavevectors q are in the reciprocal axes of the conventional cell.", "The remaining notes are on the crystal's structure and ground state.", "The gap in r²SCAN is typically 20 to 30% too narrow, by our tests."], "caution": "Some of these results are doubtful; see the notes after them.", "structure": {"cell": {"a": 5.016, "b": 4.953, "c": 5.439, "beta": 108.99}, "sites": [["Na", "4i", 0.3224, 0, 0.693], ["C", "2a", 0, 0, 0], ["N", "4i", 0.1625, 0, 0.2259]], "relaxed_in": "r²SCAN", "starting_structure": "a calculated one from the Materials Project"}, "values": {"conductivity_W_per_m_K": null}, "ground_state": {"method": "r²SCAN", "program": "our DFT code", "energy_above_hull_meV_per_atom": 0, "magnetic_order": "none"}, "notes_on_the_results": {"notes": ["The conductivity isn't settled, since the calculation gives its phonons a mean width of 9.7% of their frequencies, which is too wide for the method, whose limit is 8%. That width may be the method's error, since the crystal has stiff bonds, with phonons up to 2139 cm⁻¹, and where such bonds swing, as in a molecular ion, this method can overstate four-phonon scattering. Without four-phonon scattering, whose calculated rates are unsure once they are so high, the mean width would be 2.5%. The fitted force constants give no imaginary phonon.", "The solution itself came to 2.34 W/(m K), as a mean over directions. That and the figures below may be far off, and count as no values. In our tests, crystals that were too anharmonic mostly came out at 0.4 to 0.9 times their measured conductivities, but CuI at 4 times. The force constants were fitted to the forces in 218 randomly displaced supercells, with Born charges found by perturbation theory in our DFT code with r²SCAN.", "By direction, the solution came to 2.26 W/(m K) along a, 2.32 along b and 2.11 along c, and its principal values are 1.83, 2.32 and 2.88. The lowest lies 31° from c.", "The heat capacity is 2.82 MJ/(m³ K). In displacements as large as classical thermal motion's, the cubic forces are 26% of the harmonic ones. The strongest bonds set that figure, which says little of a loosely held atom. Over all the modes, most of which carry little heat, the phonons' widths are on average 9.7% of their frequencies, and would be 2.5% without four-phonon scattering. Four-phonon collisions make 45% of the scattering of those that carry the heat.", "Half of the heat is carried by phonons below 113 cm⁻¹, and nine tenths below 204, in a spectrum that reaches 2139 and whose widest gap runs from 1290 to 1992. Half is carried by free paths of over 2.8 nm, in modes that hold 3.7% of the heat capacity. Half is carried by phonons that are faster than 3.2 km/s, and half by those that live longer than 0.84 ps. These medians follow whichever modes still carry the heat, so more scattering can raise them.", "By frequency, in steps of 25 cm⁻¹ from zero, the shares of the heat are 10, 11, 11, 11, 14, 15, 9, 8, 5 and 2%, with 4% above 250. By branch, counted from the lowest at each wavevector, the first 6 carry 25, 29, 19, 8, 6 and 5%, and the other 9 together 7%.", "These are the 8 modes with the largest shares of the heat on this mesh of 2,662 wavevectors, each with its number of equivalent wavevectors, its frequency, speed and lifetime, and their joint share: branch 2 at q = (0, 1/11, 0), ×2, 23 cm⁻¹, 3.7 km/s, 53 ps, 3.7%; branch 3 at q = (1/11, 1/11, 0), ×4, 54 cm⁻¹, 6.0 km/s, 5.0 ps, 1.6%; branch 1 at q = (1/11, 0, 0), ×2, 24 cm⁻¹, 3.7 km/s, 22 ps, 1.5%; branch 2 at q = (1/11, 0, −1/11), ×2, 25 cm⁻¹, 3.5 km/s, 22 ps, 1.4%; branch 3 at q = (0, 1/11, 1/11), ×4, 50 cm⁻¹, 6.3 km/s, 2.6 ps, 0.8%; branch 2 at q = (1/11, 1/11, 0), ×4, 35 cm⁻¹, 5.0 km/s, 3.9 ps, 0.8%; branch 2 at q = (0, 2/11, 0), ×2, 45 cm⁻¹, 3.5 km/s, 18 ps, 0.8%; branch 1 at q = (0, 1/11, 0), ×2, 17 cm⁻¹, 2.7 km/s, 20 ps, 0.8%. The modes nearest Γ also stand for the longer waves that the mesh misses, so their shares, and those of the lowest frequencies, depend on the mesh. The four-phonon rates are sampled at random, so the lifetime and share of a mode that is scattered mostly that way can be far off.", "It would be the same with one isotope of each element, and 1% lower by relaxation times, which treat every collision as resisting the flow. Tunnelling between modes gives 22% of it, or 0.51 W/(m K), which is left out of the shares of the heat above. Our own correction for the longest sound waves, which phono3py's mesh samples poorly, gives 6% of the conductivity. In grains of 100 nm, whose walls scatter every phonon, it is 2.16 W/(m K), or 92% as much. Of the heat in those grains, tunnelling aside, half is carried below 121 cm⁻¹ and nine tenths below 208, and the lowest three branches carry 71%. With the bulk crystal's tunnelling, the conductivity within such a grain is 2.08 W/(m K) along a, 2.06 along b and 2.01 along c. Tunnelling isn't calculated again for the mean values with one isotope of each element and in grains, but is held at 0.51 W/(m K). No value is given without four-phonon scattering, since it came out over three times as high or unphysical, as can happen where a mode has almost no three-phonon decay on the mesh.", "By the fitted force constants, the lowest optical mode at Γ is 135 cm⁻¹, moving the atoms mostly along b, with 64% of its kinetic energy on Na and 36% on N; and the lowest mode of the waves that double the cell, at q = (0, 0, 1/2), is 68 cm⁻¹, moving the atoms mostly along a, with 59% of its kinetic energy on Na and 41% on N.", "At 600 K its phonons are strongly damped. Heat then also shifts their frequencies, which is left out, and can change the value by a third or more. The widths and the four-phonon share may be too high, and the conductivity too low, since the crystal has stiff bonds, with phonons up to 2139 cm⁻¹, and where such bonds swing, as in a molecular ion, this method can overstate four-phonon scattering.", "A separate calculation of its harmonic spectrum, by frozen waves, found no imaginary mode at its own wavevectors.", "The remaining notes are on the crystal's structure and ground state.", "Only estimates put some other structures of this formula higher, so one may still be lower. They rest partly on a stored DFT result in ABINIT's r²SCAN, shifted by a fit to the scale of our DFT code's r²SCAN, and partly on a structure that a learned potential relaxed, and DFT didn't."]}, "run_times": {"this_property": ["Drawing of randomly displaced supercells: 2 s on 4 vCPUs (AMD EPYC).", "Our DFT code, r²SCAN single point, 222 runs: from 4 s (20 atoms, 12 k-points) to 15 s (30 atoms, 18 k-points) on 4 vCPUs (AMD EPYC), summing to 31 min.", "Our DFT code, r²SCAN DFPT permittivity and Born charges with their ground state (5 atoms, 144 k-points, further k-points of its own for the field's response): 8 s on 4 vCPUs (AMD EPYC).", "phono3py and FourPhonon, phonon Boltzmann transport with three-phonon scattering and randomly sampled four-phonon processes, after a fit of force constants to given forces (5 atoms, 2,662 three-phonon q-points): 4.5 min on 16 vCPUs (Intel Xeon).", "Together these used 3.3 vCPU-hours."]}}